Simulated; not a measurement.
{"formula": "Sr2ZnO3", "space_group": "Pnma", "property": "Seebeck coefficient against doping and temperature", "of": {"carriers": "holes"}, "method": {"name": "Boltzmann equation at a constant relaxation time, on r²SCAN's bands with spin–orbit coupling", "program": "The DFT code and BoltzTraP2 26.3.1", "known_error": "In our only tests with gaps over 1 eV in r²SCAN, on three oxides and TiCoSb, whose gaps reach 2.2 eV, it fell short of all 14 measured coefficients, typically by a third. Our checks add no k-points between the lines that a note describes, so a value can occasionally be off by several times what they show, above all where many bands cross near an edge, as in a supercell."}, "notes": ["Each mass is that of one parabolic band with as many holes and the same conductivity or Seebeck coefficient.", "The values without an axis are for grains of all orientations side by side.", "While one sign of carrier conducts, the coefficient depends on how the relaxation time changes with energy, and not on its length. The second set of values has scattering in proportion to the density of states, which in doped crystals missed measurements by more, nearly always falling short, and sometimes had the wrong sign.", "Doping only moves the Fermi level in the static crystal's bands, which is crude at 10²¹ per cm³. Phonon drag and polarons are left out, and whether the crystal can be so doped or so heated isn't calculated.", "The remaining notes are on the crystal's structure and ground state.", "The gap in r²SCAN is typically 20 to 30% too narrow, by our tests."], "caution": "Some of these results are doubtful; see the notes after them.", "structure": {"cell": {"a": 7.222, "b": 3.485, "c": 13.917}, "sites": [["Sr", "4c", 0.0912, 0.25, 0.2175], ["Sr", "4c", 0.2196, 0.25, 0.9514], ["Zn", "4c", 0.1121, 0.25, 0.6248], ["O", "4c", 0.0197, 0.25, 0.4], ["O", "4c", 0.1655, 0.25, 0.7667], ["O", "4c", 0.363, 0.25, 0.5711]], "relaxed_in": "r²SCAN", "starting_structure": "a guess, made by putting other elements into another crystal's structure, and relaxing or resizing it with learned potentials"}, "values": {"net_doping_per_cm3": [1e+18, 1e+19, 1e+20, 1e+21], "seebeck_coefficient_microvolt_per_K": {"300 K": [685, 487, 292, 117], "600 K": [784, 585, 388, 200], "900 K": [840, 642, 444, 250]}, "seebeck_coefficient_with_scattering_by_density_of_states_microvolt_per_K": {"300 K": [603, 405, 215, 53], "600 K": [711, 512, 316, 131], "900 K": [775, 576, 379, 188]}, "seebeck_coefficient_by_axis_microvolt_per_K": {"a": {"300 K": [675, 477, 281, 98], "600 K": [759, 560, 363, 172], "900 K": [813, 615, 417, 223]}, "b": {"300 K": [724, 526, 332, 162], "600 K": [834, 635, 438, 247], "900 K": [882, 683, 485, 289]}, "c": {"300 K": [671, 473, 279, null], "600 K": [null, null, null, null], "900 K": [null, null, null, null]}}, "conductivity_over_relaxation_time_1e18_per_ohm_m_s": {"300 K": [0.0086, 0.085, 0.83, 6.8], "600 K": [0.0053, 0.053, 0.53, 4.6], "900 K": [0.0039, 0.039, 0.38, 3.6]}, "conductivity_over_relaxation_time_by_axis_1e18_per_ohm_m_s": {"a": {"300 K": [0.009, 0.09, 0.88, 6.7], "600 K": [0.0049, 0.049, 0.48, 4.0], "900 K": [0.0031, 0.031, 0.31, 2.8]}, "b": {"300 K": [0.0058, 0.058, 0.58, 5.7], "600 K": [0.0053, 0.053, 0.53, 5.1], "900 K": [0.0048, 0.048, 0.48, 4.7]}, "c": {"300 K": [0.011, 0.11, 1.0, null], "600 K": [null, null, null, null], "900 K": [null, null, null, null]}}, "fermi_level_below_the_valence_band_top_eV": {"300 K": [-0.14, -0.08, -0.01, 0.07], "600 K": [-0.35, -0.23, -0.11, 0.02], "900 K": [-0.59, -0.41, -0.23, -0.04]}, "conductivity_mass_in_electron_masses": {"300 K": [3.3, 3.3, 3.4, 4.2], "600 K": [5.3, 5.3, 5.3, 6.1], "900 K": [7.3, 7.3, 7.3, 7.9]}, "seebeck_mass_in_electron_masses": {"300 K": [4.4, 4.4, 4.4, 4.4], "600 K": [4.7, 4.7, 4.7, 4.8], "900 K": [4.9, 4.9, 4.9, 4.9]}, "highest_power_factor_over_relaxation_time_1e10_W_per_m_K2_s": {"300 K": 10, "600 K": 19, "900 K": 22}, "doping_at_that_power_factor_per_cm3": {"300 K": 5e+20, "600 K": 1e+21, "900 K": 1e+21}, "seebeck_coefficient_at_that_power_factor_microvolt_per_K": {"300 K": 166, "600 K": 200, "900 K": 250}, "gap_of_these_bands_eV": 3.28}, "ground_state": {"method": "r²SCAN", "program": "dft", "energy_above_hull_meV_per_atom": 6, "magnetic_order": "none"}, "notes_on_the_results": {"notes": ["The bands have a gap of 3.28 eV, against a gap of 3.29 eV without spin–orbit coupling.", "The sums count the calculated bands' states within 1.2 eV of the band edges, with BoltzTraP2's limit on the Fermi function's argument (fd._FD_XMAX) set to 60. For the second set, our script finds the mean squared velocity at each energy in bins of 0.005 meV, on up to eight randomly shifted k-meshes.", "BoltzTraP2 interpolated the bands from 378 k-points that symmetry leaves distinct, and misses further points near the edges by about 2 meV. The crystal's lattice planes lie up to 13.9 Å apart, so each k-point near a band edge was put on a line of 16 across the zone, at right angles to those planes. As a check, the sums were repeated with lines of half as many, and with a Fourier series that is smoother from one line to the next, each time with other random shifts. That changes the given tables of Seebeck coefficients and conductivities by 5% or less, with a coefficient's size taken as at least 86 μV/K and at most 500. Any that it changes by over 5%, or doesn't give, is null, as is an axis's coefficient wherever its conductivity is. So is any mass or power factor that rests on one, or itself changes by over 10%, or whose best doping isn't settled.", "The highest power factor is sought among the dopings of 10¹⁷ to 10²¹ per cm³ that give the coefficient the carriers' own sign, and leave the Fermi level within 0.5 eV of the gap. At 600 and 900 K it is still rising at one of those limits."]}, "run_times": {"this_property": ["r²SCAN+SOC single point with band energies, 5 runs (24 atoms, 30 k-points): from 32 s (bands at 28 k-points) to 3.8 min (bands at 146 k-points) on 16 vCPUs, summing to 8.3 min.", "BoltzTraP2, band interpolation and Boltzmann transport, 3 runs (24 atoms, 25 bands): from 36 s (205 irreducible k-points) to 67 s (378 irreducible k-points) on 4 vCPUs (AMD EPYC), summing to 2.6 min.", "Together these used 2.4 vCPU-hours."]}}